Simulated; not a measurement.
{"formula": "Tb3Cu4Sn4", "space_group": "Immm", "property": "Mössbauer parameters", "of": {"nucleus": "119Sn"}, "method": {"name": "r²SCAN", "program": "our DFT code", "known_error": "In our tests its isomer shifts missed 27 measured ones by 0.12 mm/s on average, and its splittings were typically a quarter off, and too large for tin(II)."}, "notes": ["The parameters are for atoms at rest. Velocities are for the γ ray of 23.87 keV. The splitting has the sign of eQVzz, for the excited level's tabulated quadrupole moment Q of −132 mb (Stone, IAEA, INDC(NDS)-0833, 2021). A site's number counts its element's sites in the structure's order.", "The isomer shift is against CaSnO₃ or SnO₂, from the density at the nucleus by a straight line that is fitted to the measured shifts of 27 sites. How well it ranks similar crystals hasn't been tested. Any hyperfine field from the 4f moments of Tb is left out.", "Spin–orbit coupling is left out, which can move the gradients at and beside Sn. In our tests it moved some heavy elements' by next to nothing, and Bi's in Bi₂Se₃ by over half.", "The remaining notes are on the crystal's structure and ground state.", "Tb is calculated as trivalent, with its 4f electrons held in the core, so their moment and levels are left out. Its PAW file is pslibrary's, regenerated with an added f projector that was set by agreement with VASP.", "The ground state's values with spin–orbit coupling are our DFT code's without it, plus the changes that VASP finds in r²SCAN, since our DFT code can't add it with our PAW files that hold 4f electrons in the core."], "values": {"sites": {"Sn1": {"isomer_shift_mm_per_s": 1.77, "quadrupole_splitting_mm_per_s": -0.91, "Vzz_1e21_V_per_m2": 10.5, "asymmetry": 0.48, "Vzz_axis": "along b (towards a neighbouring Sn)"}, "Sn2": {"isomer_shift_mm_per_s": 1.59, "quadrupole_splitting_mm_per_s": -0.96, "Vzz_1e21_V_per_m2": 11.0, "asymmetry": 0.59, "Vzz_axis": "along b"}}, "mean_isomer_shift_mm_per_s": 1.68}, "structure": {"cell": {"a": 4.457, "b": 6.923, "c": 14.673}, "sites": [["Tb", "2a", 0, 0, 0], ["Tb", "4j", 0.5, 0, 0.368], ["Cu", "8l", 0, 0.3139, 0.3299], ["Sn", "4h", 0, 0.2022, 0.5], ["Sn", "4i", 0, 0, 0.2164]], "relaxed_in": "r²SCAN", "starting_structure": "a calculated one from the Materials Project"}, "ground_state": {"method": "r²SCAN", "program": "our DFT code", "energy_above_hull_meV_per_atom": 0, "magnetic_order_without_4f_moments": "none"}, "notes_on_the_results": {"notes": ["By Löwdin's projections, Sn1's valence shell holds 1.34 s and 3.20 p electrons, of which the p orbital along the axis of Vzz holds 0.92 electrons, and the two across it 1.14 each on average; Sn2's valence shell holds 1.41 s and 3.44 p electrons, of which the p orbital along the axis of Vzz holds 1.08 electrons, and the two across it 1.18 each on average. These counts move charge from anions to cations, so they compare only between sites with like neighbours, and to about 0.03 electron. In our tests such counts followed large changes of a gradient, but not always those of about 10%. In a few test crystals an s electron was worth about +3.6 mm/s of shift, and a p electron −0.4."]}, "run_times": {"this_property": ["Our DFT code, r²SCAN single point with electric field gradients, 2 runs (11 atoms): 12 s (432 k-points) and 21 s (960 k-points) on 16 vCPUs (AMD EPYC).", "Our DFT code, r²SCAN single point (11 atoms, 432 k-points): 20 s on 16 vCPUs (AMD EPYC).", "Together these used 14 vCPU-minutes."]}}